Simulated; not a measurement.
{"formula": "AuMo6Se6", "space_group": "C2/m", "property": "electric field gradients and quadrupole couplings", "method": {"name": "r²SCAN+rVV10", "program": "dft", "known_error": "These runs use's own PAW data, which differ from the ground state's."}, "notes": ["The gradients are for atoms at rest. Vzz is the tensor's principal value of largest size. A coupling is the size of eQVzz/h, for the isotope's tabulated quadrupole moment Q (Stone, IAEA, INDC(NDS)-0833, 2021). A site's number counts its element's sites in the structure's order.", "Spin–orbit coupling is left out, which can move the gradients at and beside Au. In our tests it moved some heavy elements' by next to nothing, and Bi's in Bi₂Se₃ by over half."], "caution": "Some of these results are doubtful; see the notes after them.", "structure": {"cell": {"a": 16.332, "b": 4.471, "c": 8.809, "beta": 118.91}, "sites": [["Au", "2a", 0, 0, 0], ["Mo", "4i", 0.1431, 0, 0.3815], ["Mo", "4i", 0.2916, 0, 0.6971], ["Mo", "4i", 0.3143, 0, 0.4189], ["Se", "4i", 0.124, 0, 0.6575], ["Se", "4i", 0.1721, 0, 0.0996], ["Se", "4i", 0.4595, 0, 0.72]], "relaxed_in": "r²SCAN+rVV10", "starting_structure": "a guess, made by putting other elements into a known structure and scaling its cell"}, "values": {"sites": {"Au": {"Vzz_1e21_V_per_m2": -25.1, "asymmetry": 0.09, "Vzz_axis": "towards a neighbouring Se", "isotope": "197Au", "quadrupole_coupling_size_MHz": 332, "highest_NQR_line_MHz": 166}, "Mo1": {"Vzz_1e21_V_per_m2": -5.53, "asymmetry": 0.19, "isotope": "95Mo", "quadrupole_coupling_size_MHz": 2.94, "highest_NQR_line_MHz": 0.876}, "Mo2": {"Vzz_1e21_V_per_m2": 6.66, "asymmetry": 0.55, "isotope": "95Mo", "quadrupole_coupling_size_MHz": 3.54, "highest_NQR_line_MHz": 1.01}, "Mo3": {"Vzz_1e21_V_per_m2": -5.74, "asymmetry": 0.54, "isotope": "95Mo", "quadrupole_coupling_size_MHz": 3.05, "highest_NQR_line_MHz": 0.871}, "Se1": {"Vzz_1e21_V_per_m2": 5.63, "asymmetry": 0.65}, "Se2": {"Vzz_1e21_V_per_m2": -10.2, "asymmetry": 0.93}, "Se3": {"Vzz_1e21_V_per_m2": -5.08, "asymmetry": 0.54}}}, "ground_state": {"method": "r²SCAN+rVV10", "program": "dft", "energy_above_hull_meV_per_atom": 117, "magnetic_order": "none"}, "notes_on_the_results": {"notes": ["By Löwdin's projections in the DFT code, Au's d orbitals hold 9.72 electrons, and dxy + dx²−y² − (dxz + dyz)/2 − dz² is +0.15, with z along the axis of Vzz. These counts move charge from anions to cations, so they compare only between sites with like neighbours, and to about 0.03 electron. A positive imbalance makes Vzz more positive, but uneven p orbitals, which aren't counted, often outweigh it.", "The gradient at Au is less sure than the known error says. Those of linear gold(I) were 11 to 38% too small, and those of square-planar gold(III) up to 1.9 mm/s off, most of all where the measured one is near zero.", "At Mo1, Mo2, Mo3, Se1, Se2 and Se3, a coarser mesh of k-points may change the gradient by up to a quarter, or by 0.04 × 10²¹ V/m² where it is small.", "Where the asymmetry is near 1, Vzz's sign and axis say little."]}, "run_times": {"this_property": ["r²SCAN+rVV10 single point with electric field gradients (13 atoms, 768 k-points): 72 s on 16 vCPUs (Intel Xeon).", "r²SCAN+rVV10 single point with electric field gradients on a coarser k-mesh as a check (13 atoms, 324 k-points): 3.0 min on 4 vCPUs (Intel Xeon).", "r²SCAN+rVV10 single point (13 atoms, 324 k-points): 40 s on 16 vCPUs (Intel Xeon).", "Together these used 42 vCPU-minutes."]}}